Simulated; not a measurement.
{"formula": "SrIrTeO6", "space_group": "P-31c", "property": "band gap", "method": {"name": "HSE06, without phonons or spin–orbit coupling", "program": "The DFT code (and the DFT code for the ground state's spin–orbit coupling)", "known_error": "In our one test on a magnet of a 4d or 5d metal HSE06's gap was about 2 eV wider than the measured one, and in 44 magnetic insulators of 3d metals it missed by 0.7 eV on average."}, "notes": ["Spin–orbit coupling, which is left out, may change this gap.", "An atomic sphere holds only a third to three quarters of a 4d or 5d ion's spin.", "The remaining notes are on the crystal's structure and ground state.", "The magnetic orders were compared without spin–orbit coupling, which is strong on Ir, and can change which is lowest.", "r²SCAN can choose the wrong magnetic order, or give one to a crystal that really has none."], "caution": "Some of these results are doubtful; see the notes after them.", "structure": {"cell": {"a": 5.256, "c": 10.735}, "sites": [["Sr", "2b", 0, 0, 0], ["Ir", "2c", "1/3", "2/3", 0.25], ["Te", "2d", "2/3", "1/3", 0.25], ["O", "12i", 0.007, 0.3754, 0.6496]], "relaxed_in": "r²SCAN", "starting_structure": "a calculated one from the Alexandria database"}, "values": {"band_gap_eV": 1.77, "gap_type": "indirect", "valence_top_at": "M", "conduction_bottom_at": "A", "least_direct_gap_eV": 1.81, "least_direct_gap_at": "M", "band_gap_with_spin_orbit_eV": null, "sizes_of_the_largest_moments_within_atomic_spheres_μB": {"Ir": 0.49, "O": 0.11}}, "ground_state": {"method": "r²SCAN", "program": "The DFT code, and the DFT code for spin–orbit coupling, in r²SCAN's locally collinear form", "energy_above_hull_meV_per_atom": 28, "band_gap_eV": 0.45, "band_gap_with_spin_orbit_eV": 0.44, "magnetic_order": "antiferromagnetic", "kind_of_order_is_decided_in_this_method": false}, "notes_on_the_results": {"notes": ["HSE06 can hold up moments and open a false gap in a compound of a 4d or 5d metal that is really a metal, as many ruthenates and molybdates are.", "HSE06 with spin–orbit coupling isn't set up here for magnets. The change that the coupling makes in r²SCAN would leave a gap of 1.74 eV, but what it does to this partly filled shell there needn't hold in HSE06.", "The remaining notes are on the crystal's structure and ground state.", "The magnetic order is undecided, since the lowest states are too close to rank with confidence.", "The gap depends on the order: in r²SCAN and on the same k-points, another state, with a net moment of 1.0 μB per formula unit, has a gap that is 0.10 eV narrower.", "A distortion to a lower symmetry strains the crystal by up to 1.5% and shifts atoms by up to 0.05 Å, which is averaged out in the structure that is given.", "The two runs' gaps are 0.44 eV with the coupling and 0.47 eV without it. The gap with the coupling is given as it stands, so its difference from the ground state's own gap includes the change of PAW data. The spins' common axis was held where it started, and another may be lower in energy.", "With spin–orbit coupling, Ir's spin density can point many ways within each atom, and r²SCAN has no unique form for that. The run with it takes the locally collinear form, which follows the spin's direction at each point. The gap and Ir's spin can depend strongly on that choice, and on the code. The projected form, which is the DFT code's default and takes only the spin along one axis, tends to give narrower gaps, and the multicollinear form wider ones. None is known to be the most accurate."]}, "run_times": {"this_property": ["HSE06 single point with band energies (18 atoms, 30 k-points, bands at 6 k-points, spin-polarised): 78 s on 16 vCPUs (AMD EPYC)."]}}